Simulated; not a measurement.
{"formula": "Pa(PO4)F2", "space_group": "Pmmn", "property": "effective masses", "method": {"name": "r²SCAN+rVV10 without spin–orbit coupling or phonons, as the bare bands' conductivity masses, averaged over each edge's carriers at 300 K", "program": "The DFT code and BoltzTraP2 26.3.1"}, "notes": ["The layers lie in the ab plane.", "A carrier's mass is the harmonic mean over directions.", "The distance to the next band is the least at one k-point, among the states within 0.1 eV of the edge.", "A density-of-states mass gives the effective density of states at 300 K, and can lie under the conductivity mass where a band isn't parabolic.", "Values are capped at 50 mₑ. A heavier mass is only rough, and the interpolation's noise can make it far too light.", "In reality an actinide's 5f bands are much changed by spin–orbit coupling and by correlation, which are left out, so the figures for any edge that is made of them are only a rough guide.", "Coordinates of k are in the reciprocal axes of the conventional cell.", "The remaining notes are on the crystal's structure and ground state.", "Few compounds of Pa have been made, so a missing competing phase is likelier than usual.", "Where empty 5f levels set the gap, that in r²SCAN+rVV10 can be far narrower than a hybrid functional's, and we haven't tested it against measurement.", "With spin–orbit coupling a gap in r²SCAN+rVV10 is usually too narrow, so it needn't be nearer the real one than the gap without."], "caution": "Some of these results are doubtful; see the notes after them.", "values": {"electron_mass_mₑ": "over 50", "electron_masses_by_direction_mₑ": {"along a": "over 50", "along c": "over 50", "along b": "over 50"}, "electron_mass_within_layers_mₑ": "over 50", "electron_density_of_states_mass_mₑ": 36, "effective_density_of_conduction_states_at_300_K_per_cm3": 5.3e+21, "conduction_bottom_at": "Γ", "distance_to_the_next_conduction_band_eV": 0.0, "hole_mass_mₑ": 6.4, "hole_masses_by_direction_mₑ": {"along a": 4.1, "along b": 7.1, "along c": 12}, "hole_mass_within_layers_mₑ": 5.2, "hole_density_of_states_mass_mₑ": 15, "effective_density_of_valence_states_at_300_K_per_cm3": 1.4e+21, "valence_top_at": "Γ", "distance_to_the_next_valence_band_eV": 0.0}, "structure": {"origin_choice": 2, "cell": {"a": 5.679, "b": 6.871, "c": 7.076}, "sites": [["Pa", "2a", 0.25, 0.25, 0.2501], ["P", "2b", 0.25, 0.75, 0.0894], ["O", "4e", 0.25, 0.5673, 0.2123], ["O", "4f", 0.529, 0.25, 0.0366], ["F", "4f", -0.0006, 0.25, 0.4572]], "relaxed_in": "r²SCAN+rVV10", "starting_structure": "a calculated one from the Alexandria database"}, "ground_state": {"method": "r²SCAN+rVV10", "program": "dft", "energy_above_hull_meV_per_atom": 0, "magnetic_order": "none"}, "notes_on_the_results": {"notes": ["Electrons, whose edge lies at Γ: 150 mₑ along a, 240 along c and 250 along b, with a harmonic mean of 200. Within the layers the mass runs from 150 mₑ along a to 250 along b, with a harmonic mean of 190. Their density-of-states mass, with all bands and valleys, is 35.7 mₑ. At the edge's own wavevector, the next band lies 0.04 eV higher. Among the states within 0.1 eV of the edge, that vertical distance falls to zero.", "With spin–orbit coupling the conduction bottom is at the zone-boundary point k = (0, 0, 0.5), so the electrons' masses may differ from these."], "on_the_method": {"known_error": "We have no test on bands as narrow as its electrons' and holes', whose masses depend strongly on the functional, and whose real carriers often hop as small polarons."}}, "run_times": {"this_property": ["r²SCAN+rVV10 single point with band energies, 5 runs (16 atoms, 36 k-points): from 6 s (bands at 42 k-points) to 35 s (bands at 320 k-points) on 16 vCPUs, summing to 78 s.", "r²SCAN+rVV10 single point with band energies (16 atoms, 36 k-points, bands at 2 k-points): 10 s on 4 vCPUs (Intel Xeon).", "BoltzTraP2, band interpolation and Boltzmann transport (16 atoms, 11 bands, 511 irreducible k-points): 7 s on 4 vCPUs (AMD EPYC).", "Together these used 22 vCPU-minutes."]}}